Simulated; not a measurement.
{"material": "amorphous SiO₂/largely crystalline HfO₂ with an oxide layer of 75% Ge and 25% Pm", "family": "dipole layers between amorphous silica and largely crystalline hafnia", "design": {"dopant": "Ge", "codopant": "Pm", "share": 25}, "added_cations_1e14_per_cm2": {"Ge": 5.44, "Pm": 1.81}, "method": "Learned potentials made this structure. NEP89 quenched the two films, and PET-MAD relaxed them, and then, with every mass set to 25 u, melted the middle of the stack at 5000 K, held it at 3200 K for 4.5 ps, cooled it to 1400 K in 9 ps and then to 100 K, and relaxed it. r²SCAN in our DFT code at 500 eV (PAW, Γ point, dipole correction) then relaxed it for up to 12 steps, towards 0.12 eV/Å. Atoms tagged 0 stayed where the potentials put them, and those tagged 2 moved as one body. The undoped stacks' and crystalline oxides' values were calculated beforehand in our DFT code, with the same PAW files. A threshold shift is the vacuum step of a blank, which is the same stack with a layer of HfO₂, less this stack's. The learned potential is poor for open 4f shells, so it melted La in place of Pm, and only the DFT relaxation tells the two apart. There Pm is trivalent, with its 4f electrons held in the core, so their levels are left out of the gap.", "check_against_measurements": "This method missed its check: for six elements, differences between mean shifts were 0.32 V off, where 0.25 was allowed and predicting no change gives 0.44. That supports a large change's direction, and not its size. The other quantities are unchecked. No measured shift was compared for Ge. No measured shift was compared for Pm.", "limits": "There is no silicon channel, gate metal or fixed charge, and the layer was put at the interface by hand. The potentials have no explicit long-range electrostatics. PET-MAD's energies favour large dipoles more than r²SCAN's do, so it probably exaggerates differences between layers. The slab's free faces can set its gap. The melt's height is fixed by an assumed volume for each oxide, which the added thickness mostly repeats.", "note": "This is one small glass. Its step scatters from glass to glass by 0.6 to 1.2 V, depending on the layer, so only the mean of many is a prediction. A state's shares are as our DFT code divides it among the atoms, and another division would give other shares.", "caution": "Some of these results are doubtful; see the notes after them.", "zero_of_the_shifts": "The blank only adds HfO₂ to HfO₂, which should shift nothing, yet its vacuum step lies 0.26 ± 0.05 V from that of the stack with no layer, for an unknown cause. So the zero of these shifts is unsure by about that much, and those from the blank were mostly more negative than the measured ones. This layer's mean shift is negative from the blank and positive from the stack with no layer, so the calculation doesn't show which way it moves a threshold.", "threshold_shift_of_all_cells_V": {"mean": -0.128, "standard_error": 0.075, "cells": 126, "mean_from_the_stack_with_no_layer": 0.147}, "r2SCAN": {"vacuum_step_hafnia_less_silica_eV": -0.95, "slab_gap_eV": 4.307, "highest_filled_state_shares": {"O": 0.94, "Si": 0.01, "Hf": 0.04, "Ge": 0.01, "Pm": 0.01}, "lowest_empty_state_shares": {"O": 0.62, "Si": 0.08, "Hf": 0.06, "Ge": 0.22, "Pm": 0.02}, "threshold_shift_V": -0.84, "largest_force_left_eV_per_angstrom": 0.119, "dopants": {"Ge": {"effective_coordination_number": 4.32, "oxygen_bond_angstrom": 1.787, "share_of_its_oxygens_on_Si": 0.43, "share_of_its_oxygens_on_Hf": 0.43}, "Pm": {"effective_coordination_number": 4.53, "oxygen_bond_angstrom": 2.288, "share_of_its_oxygens_on_Si": 0.4, "share_of_its_oxygens_on_Hf": 0.3}}, "Si_O_Si_bridges": 40, "oxygens_on_one_Si": 16, "O_O_bonds": 0}, "structure_from_the_learned_potentials": {"cell_angstrom": [10.5, 10.5, 29.0], "elements": "O O Si O Si O Si O O O O Si O Si O O Si O O O O O O Si O O O O Si O O O Si Si Si O O Si O O Si O Si O O Si Si O O Si O Si Si O Si Si O O O O O O O O O O O Si O O Si Si Hf O O Hf O Hf Hf O O O O O O Hf O Hf O O O O O Hf Hf O Hf Hf O O Hf Hf O O Hf Hf Hf O O Hf O Hf O O O O O O Hf Hf O O O Hf O Hf O O O O O O O O O O O O Hf O O O Hf Hf O O O O Ge O O Ge O Pm O O Ge Ge O O Pm O O O O Ge Ge", "tags": "11100011000100101010111111001111011110100100110001010000101110011011010122222211221222221121222212211121121121211122221212121121112111112112112111111111111111111111111", "positions_angstrom": [[7.504, 2.693, 10.151], [3.804, 5.72, 9.727], [1.669, 7.973, 11.155], [10.055, 2.446, 8.874], [4.059, 4.326, 5.924], [10.076, 6.903, 7.715], [4.497, 6.897, 10.627], [8.302, 2.238, 13.105], [9.13, 8.247, 5.837], [6.52, 6.773, 7.678], [8.006, 0.011, 5.769], [2.654, 0.231, 11.927], [5.602, 4.932, 5.858], [1.937, 6.441, 5.616], [1.349, 7.69, 9.606], [5.473, 0.71, 6.506], [6.882, 5.728, 11.942], [7.048, 4.171, 7.91], [0.661, 1.211, 16.457], [9.766, 10.467, 7.622], [9.226, 0.263, 10.051], [5.43, 7.857, 9.676], [2.863, 0.727, 10.398], [3.639, 1.644, 9.323], [6.968, 5.265, 10.377], [1.546, 9.517, 11.687], [3.003, 5.303, 5.078], [2.064, 6.485, 7.241], [9.501, 1.043, 16.776], [8.102, 6.701, 12.444], [3.349, 3.18, 9.663], [5.439, 6.484, 11.907], [3.913, 1.186, 6.35], [8.192, 9.634, 10.68], [7.685, 4.168, 9.428], [6.911, 0.084, 10.917], [0.473, 7.079, 11.818], [9.46, 9.825, 6.132], [9.214, 4.701, 9.403], [7.665, 1.368, 7.963], [1.809, 9.397, 5.873], [8.002, 8.268, 9.808], [6.841, 5.403, 6.855], [6.835, 9.361, 7.882], [8.548, 2.254, 16.563], [0.063, 3.82, 9.656], [6.793, 7.977, 8.737], [0.389, 10.054, 5.348], [3.007, 0.001, 5.64], [6.355, 1.617, 10.698], [3.948, 2.685, 5.631], [2.986, 4.567, 8.923], [1.074, 7.456, 8.076], [0.328, 6.162, 5.311], [9.141, 1.09, 8.638], [9.542, 6.713, 6.189], [5.231, 1.446, 9.553], [3.537, 4.511, 7.404], [6.274, 2.701, 14.756], [8.954, 10.154, 16.067], [1.341, 4.597, 8.99], [3.166, 1.264, 7.796], [1.465, 8.93, 7.436], [0.304, 3.427, 11.169], [4.009, 10.274, 12.669], [2.218, 7.992, 5.111], [10.016, 5.127, 14.385], [6.844, 2.881, 13.276], [8.254, 5.712, 6.075], [1.327, 3.163, 14.692], [6.946, 0.243, 7.012], [0.936, 4.666, 15.131], [9.781, 8.815, 23.485], [2.777, 2.318, 21.916], [8.026, 4.722, 23.912], [8.03, 0.908, 22.397], [9.775, 2.32, 21.913], [4.528, 0.908, 22.4], [2.584, 7.446, 16.187], [8.0, 1.562, 20.291], [2.778, 7.565, 21.9], [1.029, 9.96, 23.917], [9.446, 4.077, 18.976], [8.032, 9.964, 23.918], [9.779, 5.038, 22.097], [6.28, 8.816, 23.489], [6.278, 10.292, 22.108], [1.031, 6.153, 22.38], [4.514, 3.73, 19.774], [6.971, 3.905, 18.771], [4.526, 9.963, 23.922], [1.963, 1.407, 12.824], [9.784, 7.566, 21.897], [2.78, 3.571, 23.498], [6.278, 3.574, 23.493], [8.027, 2.278, 23.869], [2.803, 2.62, 19.738], [9.777, 3.572, 23.495], [9.78, 10.292, 22.101], [6.071, 9.146, 18.071], [4.61, 10.422, 18.566], [4.233, 5.262, 18.202], [4.53, 2.276, 23.873], [0.894, 8.913, 19.507], [6.318, 7.894, 19.729], [1.029, 0.907, 22.395], [9.848, 2.272, 19.835], [1.003, 6.426, 20.296], [1.029, 7.517, 23.856], [9.695, 7.805, 19.847], [1.029, 4.716, 23.913], [0.806, 5.076, 18.743], [3.023, 9.154, 18.005], [4.509, 9.014, 20.072], [6.279, 5.039, 22.092], [8.032, 7.523, 23.851], [6.274, 2.318, 21.913], [2.781, 5.036, 22.099], [2.791, 7.832, 19.739], [8.03, 6.156, 22.378], [0.921, 8.927, 16.537], [4.53, 4.72, 23.914], [8.044, 6.245, 20.29], [2.779, 8.814, 23.488], [5.889, 1.565, 17.996], [6.634, 3.042, 16.663], [1.025, 2.273, 23.87], [4.396, 6.471, 20.018], [10.314, 8.051, 14.117], [2.9, 1.195, 18.262], [6.281, 7.569, 21.899], [2.309, 6.573, 18.153], [1.033, 3.58, 20.117], [2.543, 4.072, 18.219], [9.573, 6.483, 18.309], [7.918, 4.845, 16.696], [4.532, 7.522, 23.851], [8.074, 8.853, 19.865], [6.167, 2.472, 19.826], [2.779, 10.29, 22.104], [8.614, 7.289, 15.808], [4.551, 1.149, 20.26], [4.529, 6.155, 22.378], [1.333, 10.443, 18.196], [6.607, 6.5, 18.267], [3.16, 8.58, 14.713], [4.381, 6.859, 16.738], [3.226, 7.608, 11.355], [9.542, 7.657, 12.618], [8.969, 9.25, 12.046], [5.862, 2.203, 12.115], [1.595, 1.407, 14.751], [9.812, 0.749, 18.366], [6.41, 7.913, 16.153], [3.153, 0.824, 15.267], [0.243, 4.874, 16.658], [9.213, 5.693, 15.885], [10.294, 9.349, 15.255], [2.067, 5.806, 15.135], [5.078, 4.211, 16.84], [10.095, 1.544, 12.12], [5.622, 9.825, 15.122], [6.871, 4.491, 12.949], [0.33, 0.215, 14.196], [1.095, 1.075, 20.149], [8.042, 5.343, 18.626], [4.088, 10.035, 14.428]]}, "structure_after_r2SCAN": {"cell_angstrom": [10.5, 10.5, 29.0], "elements": "O O Si O Si O Si O O O O Si O Si O O Si O O O O O O Si O O O O Si O O O Si Si Si O O Si O O Si O Si O O Si Si O O Si O Si Si O Si Si O O O O O O O O O O O Si O O Si Si Hf O O Hf O Hf Hf O O O O O O Hf O Hf O O O O O Hf Hf O Hf Hf O O Hf Hf O O Hf Hf Hf O O Hf O Hf O O O O O O Hf Hf O O O Hf O Hf O O O O O O O O O O O O Hf O O O Hf Hf O O O O Ge O O Ge O Pm O O Ge Ge O O Pm O O O O Ge Ge", "tags": "11100011000100101010111111001111011110100100110001010000101110011011010122222211221222221121222212211121121121211122221212121121112111112112112111111111111111111111111", "positions_angstrom": [[7.491, 2.632, 10.138], [3.753, 5.748, 9.704], [1.614, 7.968, 11.154], [10.055, 2.446, 8.874], [4.059, 4.326, 5.924], [10.076, 6.903, 7.715], [4.455, 6.91, 10.611], [8.122, 2.145, 13.101], [9.13, 8.247, 5.837], [6.52, 6.773, 7.678], [8.006, 0.011, 5.769], [2.497, 0.231, 11.95], [5.602, 4.932, 5.858], [1.937, 6.441, 5.616], [1.273, 7.641, 9.618], [5.473, 0.71, 6.506], [6.774, 5.63, 11.916], [7.048, 4.171, 7.91], [0.187, 1.002, 16.435], [9.766, 10.467, 7.622], [9.218, 0.27, 10.068], [5.431, 7.854, 9.681], [2.858, 0.775, 10.464], [3.629, 1.629, 9.335], [6.829, 5.148, 10.36], [1.421, 9.523, 11.593], [3.003, 5.303, 5.078], [2.064, 6.485, 7.241], [9.026, 0.812, 16.726], [8.05, 6.576, 12.264], [3.395, 3.18, 9.649], [5.362, 6.44, 11.889], [3.913, 1.186, 6.35], [8.186, 9.613, 10.669], [7.651, 4.121, 9.435], [6.897, 0.049, 10.903], [0.474, 7.07, 11.901], [9.46, 9.825, 6.132], [9.173, 4.676, 9.464], [7.665, 1.368, 7.963], [1.809, 9.397, 5.873], [8.025, 8.261, 9.773], [6.841, 5.403, 6.855], [6.835, 9.361, 7.882], [8.03, 1.996, 16.603], [0.03, 3.792, 9.708], [6.793, 7.977, 8.737], [0.389, 10.054, 5.348], [3.007, 0.001, 5.64], [6.319, 1.57, 10.661], [3.948, 2.685, 5.631], [2.973, 4.557, 8.926], [1.074, 7.456, 8.076], [0.328, 6.162, 5.311], [9.141, 1.09, 8.638], [9.542, 6.713, 6.189], [5.22, 1.37, 9.497], [3.537, 4.511, 7.404], [5.974, 2.57, 14.673], [8.538, 9.974, 15.902], [1.328, 4.552, 9.042], [3.166, 1.264, 7.796], [1.465, 8.93, 7.436], [0.208, 3.343, 11.211], [3.76, 10.196, 12.796], [2.218, 7.992, 5.111], [9.515, 4.877, 14.344], [6.666, 2.799, 13.251], [8.254, 5.712, 6.075], [0.848, 2.961, 14.683], [6.946, 0.243, 7.012], [0.418, 4.456, 15.124], [9.212, 8.49, 23.461], [2.208, 1.993, 21.893], [7.457, 4.397, 23.888], [7.461, 0.582, 22.373], [9.206, 1.995, 21.89], [3.959, 0.582, 22.376], [2.081, 7.225, 16.202], [7.441, 1.253, 20.259], [2.209, 7.24, 21.876], [0.46, 9.634, 23.893], [8.884, 3.776, 18.963], [7.463, 9.639, 23.894], [9.21, 4.713, 22.074], [5.711, 8.491, 23.465], [5.709, 9.967, 22.084], [0.462, 5.828, 22.356], [3.954, 3.418, 19.75], [6.402, 3.61, 18.747], [3.957, 9.638, 23.899], [1.7, 1.326, 12.855], [9.215, 7.241, 21.874], [2.211, 3.246, 23.474], [5.71, 3.249, 23.469], [7.458, 1.953, 23.845], [2.247, 2.317, 19.724], [9.208, 3.247, 23.472], [9.212, 9.967, 22.078], [5.542, 8.829, 18.107], [4.074, 10.112, 18.552], [3.683, 4.937, 18.164], [3.962, 1.951, 23.85], [0.357, 8.597, 19.5], [5.759, 7.571, 19.732], [0.46, 0.582, 22.372], [9.28, 1.958, 19.805], [0.434, 6.101, 20.265], [0.46, 7.192, 23.832], [9.143, 7.493, 19.829], [0.46, 4.391, 23.89], [0.248, 4.77, 18.708], [2.499, 8.836, 17.983], [3.944, 8.706, 20.073], [5.71, 4.714, 22.068], [7.463, 7.198, 23.827], [5.705, 1.993, 21.889], [2.212, 4.711, 22.076], [2.244, 7.52, 19.725], [7.461, 5.831, 22.354], [0.424, 8.717, 16.546], [3.962, 4.395, 23.89], [7.488, 5.919, 20.266], [2.21, 8.489, 23.464], [5.343, 1.252, 17.976], [6.104, 2.752, 16.636], [0.456, 1.948, 23.846], [3.847, 6.157, 19.986], [9.886, 7.793, 14.217], [2.356, 0.882, 18.275], [5.712, 7.244, 21.875], [1.769, 6.275, 18.12], [0.467, 3.259, 20.071], [1.989, 3.767, 18.198], [9.004, 6.199, 18.27], [7.376, 4.531, 16.681], [3.964, 7.198, 23.827], [7.521, 8.525, 19.896], [5.613, 2.159, 19.798], [2.21, 9.966, 22.08], [7.933, 6.944, 15.664], [4.009, 0.836, 20.246], [3.961, 5.83, 22.355], [0.792, 10.14, 18.212], [6.06, 6.196, 18.247], [2.635, 8.405, 14.723], [3.864, 6.563, 16.701], [3.19, 7.654, 11.319], [9.438, 7.551, 12.568], [8.924, 9.183, 12.034], [5.73, 2.165, 12.029], [1.221, 1.238, 14.796], [9.292, 0.437, 18.308], [5.861, 7.606, 16.246], [2.751, 0.637, 15.356], [-0.321, 4.615, 16.626], [8.628, 5.4, 15.813], [9.942, 9.218, 15.18], [1.534, 5.605, 15.151], [4.501, 3.859, 16.806], [9.935, 1.508, 12.142], [5.128, 9.536, 15.301], [6.724, 4.425, 12.965], [0.051, 0.019, 14.109], [0.522, 0.76, 20.141], [7.497, 5.037, 18.592], [3.65, 9.817, 14.524]]}, "notes_on_the_results": {"known_limit": "Where our DFT code holds a lanthanide's 4f shell in the core, it uses pslibrary's PAW files with an added f projector. That projector was set by agreement with VASP, so a repeat in VASP isn't wholly independent. "}, "run_times": ["melt and quench of 2 cells with the learned potential PET-MAD, 64 runs (167 atoms): 2,065 to 4,726 s each on 4 vCPUs (AMD EPYC, Intel Xeon).", "r²SCAN relaxation in our DFT code, 127 runs (167 atoms): 105 to 1,175 s each on 16 vCPUs (AMD EPYC, Intel Xeon).", "HSE06 single point in our DFT code, 4 runs (167 atoms): 451 to 855 s each on 16 vCPUs (AMD EPYC)."]}